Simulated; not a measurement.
{"formula": "Mn2FeCuN", "space_group": "P4/mmm", "property": "relaxed structure and formation energy", "method": {"name": "r²SCAN", "program": "dft", "known_error": "On magnetic metals in our tests, it missed measured formation enthalpies by 0.08 eV per atom and volumes by 2% on average. Its competing phases and elements may have used any of our builds. Put on one zero, their energies agreed within 0.13 meV per atom in nine of ten, but about one magnetic run in fifty ended in another state."}, "notes": ["A learned potential took the relaxation's first steps, and DFT finished it. No distortion of lower symmetry was looked for, except any that an order of spins or orbitals brings, so the crystal may be unstable against one.", "The hull is built from a list of measured and predicted phases of these elements, in the same method. Most of those were relaxed by a learned potential and then loosely by DFT, which in a few left the potential's cell as it was.", "In our tests the cohesive energies of 22 transition metals missed by 0.4 eV per atom on average, and a compound carries its elements' errors in proportion.", "The states at the Fermi level are averaged over about 0.1 eV.", "Our list of phases has no other structure of this formula, so none was compared.", "r²SCAN can give a metal moments that are too large, or that the real one lacks, and can choose the wrong order.", "r²SCAN's large moments on Mn made several metals' volumes over 5% too large in our tests.", "r²SCAN puts the magnetic metals Cr, Fe and Co too low in energy beside many of their compounds, so this crystal's energy above the hull may be too high."], "caution": "Some of these results are doubtful; see the notes after them.", "structure": {"cell": {"a": 3.951, "c": 3.739}, "sites": [["Mn", "2e", 0, 0.5, 0.5], ["Fe", "1a", 0, 0, 0], ["Cu", "1c", 0.5, 0.5, 0], ["N", "1b", 0, 0, 0.5]], "relaxed_in": "r²SCAN", "before_relaxation": {"source": "a calculated one from the Alexandria database", "space_group": "P4/mmm", "cell": {"a": 3.9, "c": 3.667}, "sites": [["Mn", "2e", 0, 0.5, 0.5], ["Fe", "1a", 0, 0, 0], ["Cu", "1c", 0.5, 0.5, 0], ["N", "1b", 0, 0, 0.5]]}}, "values": {"formation_energy_eV_per_atom": -0.208, "energy_above_hull_meV_per_atom": 102, "cohesive_energy_eV_per_atom": 4.17, "band_gap_eV": 0.0, "states_at_fermi_level_per_eV_per_atom": 0.46, "unenhanced_sommerfeld_coefficient_mJ_per_K2_per_mol_of_atoms": 1.07, "density_g_per_cm3": 6.92, "volume_Å3_per_atom": 11.67, "magnetic_order": "ferromagnetic", "kind_of_order_is_decided_in_this_method": false, "net_moment_μB_per_formula_unit": 9.64, "dimensions_of_bonding": 3, "is_polar": false, "nearest_neighbours_Å": {"Fe–N": 1.87, "Mn–N": 1.98, "Mn–Cu": 2.72}, "neighbours": {"Mn": "2 N at 1.98 Å (180° apart), 4 Fe at 2.72 Å, 4 Cu at 2.72 Å and 4 Mn at 2.79 Å", "Fe": "2 N at 1.87 Å (180° apart), 8 Mn at 2.72 Å and 4 Cu at 2.79 Å", "Cu": "8 Mn at 2.72 Å and 4 Fe at 2.79 Å [cuboctahedron]", "N": "2 Fe at 1.87 Å and 4 Mn at 1.98 Å [NFe₂Mn₄ octahedron]"}, "shortest_distances_of_other_pairs_Å": {"Fe–Fe": 3.74, "Cu–Cu": 3.74}, "lowest_mixture_of_other_formulas": [{"formula": "Mn3N2", "space_group": "I4/mmm", "share_of_atoms": 0.5, "formation_energy_eV_per_atom": -0.585, "structure_is_from": "the Materials Project"}, {"formula": "MnCu4", "space_group": "I4/m", "share_of_atoms": 0.214, "formation_energy_eV_per_atom": -0.036, "structure_is_by_analogy": true}, {"formula": "Fe", "share_of_atoms": 0.2}, {"formula": "Mn2Cu", "space_group": "I4/mmm", "share_of_atoms": 0.086, "formation_energy_eV_per_atom": -0.118, "structure_is_from": "our own calculations"}], "energy_above_that_mixture_meV_per_atom": 102}, "notes_on_the_results": {"notes": ["The formation energy is relative to antiferromagnetic δ-Mn (lower in r²SCAN than its usual form), ferromagnetic bcc Fe, fcc Cu and N₂ molecules.", "The magnetic order is undecided, since the lowest states are too close to rank with confidence."]}, "run_times": {"relaxation_and_ground_state": ["The learned potential PET-OMat, first guess at the structure, which DFT may not use (5 atoms): 9 s on 4 vCPUs (AMD EPYC).", "r²SCAN single point, 13 runs (spin-polarised): from 6 s (5 atoms, 180 k-points) to 60 s (10 atoms, 384 k-points, light settings) on 4 vCPUs, summing to 5.7 min.", "r²SCAN single point, 4 runs (spin-polarised): from 11 s (10 atoms, 7×7×7 k-mesh, light settings) to 39 s (20 atoms, 500 k-points) on 16 vCPUs (AMD EPYC), summing to 94 s.", "r²SCAN relaxation (5 atoms, 686 k-points, spin-polarised, 8 steps): 38 s on 4 vCPUs (Intel Xeon).", "r²SCAN relaxation, 6 runs (spin-polarised): from 11 s (5 atoms, 1,458 k-points, 5 steps) to 61 s (20 atoms, 500 k-points, 5 steps) on 16 vCPUs (AMD EPYC), summing to 2.7 min.", "r²SCAN single point, 2 runs (10 atoms, 384 k-points, spin-polarised, light settings): 30 to 40 s each on 4 vCPUs.", "r²SCAN single point with band energies (5 atoms, 2,000 k-points, bands at 333 k-points, spin-polarised): 15 s on 16 vCPUs (AMD EPYC).", "Together these used 1.7 vCPU-hours."]}}